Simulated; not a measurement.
{"property": "capture of carriers at a defect's level", "host": "α-quartz SiO₂", "formula": "SiO2", "space_group": "P3_221", "defect": "Hf on a site of Si next to an interstitial F", "symbol": "Hf_Si–F_i", "level": "(+1/0)", "method": "Every value is calculated by DFT, and not measured, in our plane-wave PAW DFT code. Each is under its method's name: the screened hybrid HSE06; DD-r²SCAN, which is r²SCAN with a share of 1/ε∞ = 0.417 of unscreened exact exchange; the middle-range hybrid HISS; or plain r²SCAN, whose gap is too narrow. The cell has 144 sites, on r²SCAN's lattice, with one mean-value k-point and smooth cutoffs centred on 510 eV (HSE06 and HISS) and 570 eV (DD-r²SCAN and r²SCAN). Each charge's start came from a search of many sites, shapes and spins in r²SCAN and HSE06, on an earlier build. HSE06 relaxed those starts. To find two states that a downhill path joins, one charge's structure is then given the other charge and relaxed. Each method relaxed both states at those spins, and followed each along the line through the minima, with closed shells kept unpolarised. Lower electronic states were searched for at both minima's structures, and not at the other points. The points take a looser SCF tolerance than the default, which moved a test's energy by under 0.2 meV. Where the carrier leaves its orbital on the defect, the difference of the two curves is extended as a straight line. Levels have Kumagai and Oba's correction (Phys. Rev. B 89, 195205), and count from that method's own band edges. The ions beyond the cell are added, as a second vibration that a point charge displaces, to the relaxation energies, Huang–Rhys factors, light, barriers and cross-sections. Cross-sections follow Alkauskas, Yan and Van de Walle (Phys. Rev. B 90, 075202), on each method's anharmonic curves. All take HSE06's electron–phonon coupling with the bands within 26 meV of the edge, uncorrected for the cell's charge, and a point charge's Sommerfeld factor at HSE06's harmonic mean mass. That analysis is by our own code. There is no spin–orbit coupling, dispersion term, vibrational entropy or narrowing of the gap by vibrations.", "lab_check": {"result": "This kind missed most of the marks that were set before it was compared with measurements. Only its levels passed. The figures are HSE06's, mostly for Si, Ge and GaN, and no gate oxide or silicon nitride was checked.", "levels": "Passed in HSE06 and DD-r²SCAN, and missed in the other two. 55 of 57 were found, and missed by 0.13 eV on average (10% of the gap), and by up to 0.67. DD-r²SCAN's missed by 0.13, HISS's by 0.18 and r²SCAN's by 0.28. Differences within a host missed by 0.14 eV, which is 90% of their mean size, though those over 0.2 eV had the right sign in 93% of pairs. The only three in oxides (Ga₂O₃ and ZnO) were all about 0.4 eV too shallow (34 to 71% of their depth). HSE06's gaps of GaN and AlN are 8% too narrow, and the other hybrids' 5 to 16% too wide. Oxides' gaps may be further off.", "relaxation_energies": "Missed. 20 were too large by 0.17 eV on average (53% of the measured mean), as an offset and not a factor, and the other hybrids' were larger still. In GaN about 0.07 eV of that comes from how the measured ones are defined. Changes within a host were good to 28%, and those over 0.1 eV had the right sign in 96% of pairs. Ten phonon energies were 37% too low, largely as they leave out the ions beyond the cell.", "light": "Missed. All 16 energies were too low, by 0.45 eV on average (17%; DD-r²SCAN's missed by 12% and HISS's by 11%) and by up to 1.3 in ZnO, though changes over 0.2 eV within a host all had the right sign. Ten widths in GaN were within 11% on average, but their order was unreliable.", "cross_sections": "Missed badly. 30 of 44 got a value. The 16 that release under three times their relaxation energy were off by a median factor of 10, and by up to 10⁵. The other 14 were off by a median factor of about 6,000, and by up to 10¹⁰ or more, nearly all too low, as were all 7 at attractive centres.", "barriers": "Missed. The cross-sections' own had a value for only 11, which missed by 0.02 eV on average, or as much as their size. Of the 16 classical barriers on the curves, 8 were under 0.1 eV, and the rest were 0.12 to 2.3 eV. So a high barrier or a small cross-section here doesn't show that the real capture is slow."}, "known_error": "A random sample, of 69 levels of 25 defects, was repeated in HSE06 in a cell about twice as large, at one k-point. In gaps over 2 eV the levels moved by 0.3% of the gap on average, the relaxation energies by 1.5% of their mean and the barriers by 5% of theirs. In narrower gaps those were 1.3%, 7% and 27%, the last mostly in a few cases. Cross-sections typically moved under twofold, but at worst by over 10⁵ (in Ge). By the later, fuller set of those repeats, about one in nine distances between the minima, and one in seven Huang–Rhys factors, moved by 10% or more. Searching 26 crossings in all coordinates changed their barriers by about 20% of their mean, and lowered 5 by over 0.1 eV. In a small cell, VASP's HSE06 repeated 172 sums of the two relaxation energies to 0.3% of their mean in the wider gaps, and to 0.5% in the narrower. In one more it ended in another electronic state, and was 55% higher. A barrier that rests on an extended curve is rough. Searching 61 defects again, with three times the random moves, found a lower state at 7 of their 183 stable charges (4%).", "definitions": "Q is the mass-weighted distance along the straight line from the higher charge's minimum (x = 0) to the lower's (x = 1). A charge's relaxation energy is its energy at the other's structure above its own minimum. Its phonon energy is from the cell's curvature along Q about that minimum, and its Huang–Rhys factor counts the phonons in its relaxation. A barrier on the curves is the least classical energy at which the two states meet, with the carrier at its band's edge. Tunnelling or a crossing off the line can make a real activation energy far lower, and a repulsive centre's field adds to it. Marcus's is (released − λ)²/4λ, for the mean relaxation energy λ, where the two are within twofold. A capture is inverted if it releases more than the final charge's relaxation energy. Light's energies are vertical ones, between the level and that band's edge. They're given where they lie in the gap and both charges keep the carrier on the defect, and don't show that it glows. A width is at half height, for a Gaussian. It takes one vibration along the line for all those in the cell, and so is narrower than they would give wherever soft and stiff ones both take part. A cross-section is for direct capture by many phonons alone, into one final structure, and is the coefficient over √(3kT/m), with the density-of-states mass. It leaves out capture through excited or hydrogen-like states, other vibrations, Auger capture and light, so a real one can be far larger. The carrier is taken to be in its band, though many oxides trap holes by themselves. A host's atom between the sites, with an empty site beside it, has sometimes just swung aside by about 1 Å, with its bonds whole. A small v is a vacancy.", "notes_with_values_in_HSE06_unless_they_name_another_method": ["Some of these results are doubtful; see the notes after them."], "band_gap_eV": {"HSE06": 7.82, "DD-r²SCAN": 10.58, "HISS": 8.97, "r²SCAN": 6.61}, "level_above_valence_band_eV": {"HSE06": 0.34, "DD-r²SCAN": 1.58, "HISS": 0.82, "r²SCAN": -0.65}, "distance_between_the_minima_u½Å": {"HSE06": 6.0, "DD-r²SCAN": 6.41, "HISS": 6.3, "r²SCAN": 5.92}, "longest_move_of_an_atom_Å": {"HSE06": 0.89, "DD-r²SCAN": 0.95, "HISS": 0.94, "r²SCAN": 0.89}, "part_of_each_relaxation_energy_from_ions_beyond_the_cell_eV": 0.33, "states": [{"charge": 1, "net_spin_μB": 0, "structure_in_HSE06": "One Hf lies on a 4-fold site of Si, with 4 O at 1.88 to 2.11 Å and 1 F at 2.33 Å. One F lies between the sites, with 1 O at 1.43 Å and 1 Hf at 2.33 Å. Those two atoms are 2.33 Å apart.", "relaxation_is_a_rough_one_from_an_extended_curve_in": "HSE06", "relaxation_energy_eV": {"HSE06": 1.78, "DD-r²SCAN": 2.94, "HISS": 2.54, "r²SCAN": 0.5}, "phonon_energy_meV": {"HSE06": 35, "DD-r²SCAN": 39, "HISS": 39, "r²SCAN": 26}, "Huang_Rhys_factor": {"HSE06": 44.0, "DD-r²SCAN": 69.0, "HISS": 60.0, "r²SCAN": 9.2}}, {"charge": 0, "net_spin_μB": 1, "structure_in_HSE06": "One Hf lies on a 4-fold site of Si, with 4 O at 1.92 to 2.11 Å and 1 F at 2.00 Å. One F lies between the sites, with 1 Hf at 2.00 Å, 2 O at 2.10 to 2.60 Å and 1 Si at 2.67 Å. One O lies between the sites, with 1 Si at 1.64 Å, 1 F at 2.10 Å and 1 Hf at 2.11 Å. A 2-fold site of O is empty, 1.45 Å from the Hf, 1.05 Å from the F and 1.15 Å from the O.", "relaxation_energy_eV": {"HSE06": 4.64, "DD-r²SCAN": 5.35, "HISS": 5.23, "r²SCAN": 3.52}, "phonon_energy_meV": {"HSE06": 25, "DD-r²SCAN": 26, "HISS": 26, "r²SCAN": 24}, "Huang_Rhys_factor": {"HSE06": 170.0, "DD-r²SCAN": 200.0, "HISS": 190.0, "r²SCAN": 140.0}}], "electron_capture": {"reaction": "Hf_Si–F_i(+1) + e⁻ → Hf_Si–F_i(0)", "centre": "attractive", "energy_released_eV": {"HSE06": 7.48, "DD-r²SCAN": 9.0, "HISS": 8.16, "r²SCAN": 7.26}, "barrier_rests_on_an_extended_curve_in": "HSE06, DD-r²SCAN, HISS and r²SCAN", "Marcus's_barrier_eV": {"DD-r²SCAN": 1.42}, "emitted_light_eV": {"HSE06": 2.84, "DD-r²SCAN": 3.65, "HISS": 2.93, "r²SCAN": 3.74}, "its_width_at_0_K_eV": {"HSE06": 1.13, "DD-r²SCAN": 1.23, "HISS": 1.21, "r²SCAN": 0.97}, "doubts_on_the_cross_section": "An attractive centre often captures much faster through its hydrogen-like states.", "direct_multiphonon_cross_section_at_300_K_cm²": {"HSE06": 2.6e-19, "DD-r²SCAN": 2.2e-21, "HISS": 3.4e-19, "r²SCAN": 3.4e-24}, "its_range_among_the_hybrids_in_decades": 2.2, "in_HSE06": {"coupling_eV_per_u½Å": 0.044, "coupling_taken_at": "Hf_Si–F_i(+1)", "Sommerfeld_factor_at_300_K": 25.0, "coefficient_at_300_K_cm³_per_s": 4.4e-12, "cross_section_cm²": {"150 K": 2.3e-20, "450 K": 2.4e-18}, "its_activation_energy_near_300_K_eV": 0.13}}, "hole_capture": {"reaction": "Hf_Si–F_i(0) + h⁺ → Hf_Si–F_i(+1)", "centre": "neutral", "energy_released_eV": {"HSE06": 0.34, "DD-r²SCAN": 1.58, "HISS": 0.82, "r²SCAN": -0.65}, "Marcus's_barrier_eV": {"DD-r²SCAN": 0.4}, "absorbed_light_that_frees_the_carrier_eV": {"HSE06": 4.98, "DD-r²SCAN": 6.94, "HISS": 6.05, "r²SCAN": 2.87}, "direct_multiphonon_cross_section_at_300_K_cm²": {"HSE06": "under 1e-24", "DD-r²SCAN": 2e-20, "HISS": "under 1e-24", "r²SCAN": "under 1e-24"}, "in_HSE06": {"coupling_eV_per_u½Å": 0.016, "coupling_taken_at": "Hf_Si–F_i(+1)", "Sommerfeld_factor_at_300_K": 1.0}}, "agreement_between_methods": {"the_level_lies": {"in the gap's lower half": "HSE06, DD-r²SCAN and HISS", "outside the gap": "r²SCAN"}, "the_lower_barrier_on_the_curves_is": {"the electron's": "HSE06 and HISS", "the hole's": "DD-r²SCAN and r²SCAN"}, "the_electron's_capture_is": {"inverted": "HSE06, DD-r²SCAN, HISS and r²SCAN"}, "the_hole's_capture_is": {"not inverted": "HSE06, DD-r²SCAN, HISS and r²SCAN"}, "range_of_λ_among_the_hybrids_as_percent_of_its_mean": 25}, "atoms_in_HSE06": {"orbital_that_takes_the_carrier": "By Löwdin's projections at x = 0.5 and one k-point, which can make like atoms differ, it has 49% on O1 (mostly p), 33% on F1 (mostly p) and 6% on O5 (mostly p), and 2% on the half of the atoms that is furthest from the defect.", "bonds_and_near_distances_that_change_most_Å_from_+1_to_0": ["F1–O1 1.432 → 2.096", "Hf1–F1 2.331 → 1.997", "Si1–O1 1.773 → 1.640", "O4–Hf1 1.887 → 1.926", "O3–Hf1 1.887 → 1.925", "O2–Hf1 1.881 → 1.918"], "columns": "atom | place at x = 0, in Å from the defect's middle | move to x = 1, in Å | moments at x = 0 and 1, in μB | Bader charges likewise", "nearest_atoms": ["Hf1 | -0.85 0.65 0.45 | 0.14 -0.09 -0.02 | 0.00 0.00 | 2.73 2.78", "F1 | 0.85 -0.65 -0.45 | 0.11 0.23 0.46 | 0.00 0.20 | -0.19 -0.66", "O1 | 1.09 0.76 -0.35 | -0.25 0.84 -0.19 | 0.00 0.68 | -0.66 -1.00", "O2 | -1.94 1.31 -0.94 | 0.01 -0.13 0.01 | 0.00 0.00 | -1.46 -1.50", "O3 | -0.80 1.94 1.83 | 0.04 -0.06 0.00 | 0.00 0.00 | -1.47 -1.50", "O4 | -1.61 -0.95 1.11 | 0.01 -0.05 0.04 | 0.00 0.00 | -1.48 -1.52", "Si1 | 2.09 1.29 -1.72 | -0.12 0.07 0.01 | 0.00 0.02 | 3.33 3.34", "O5 | 1.31 2.59 -2.14 | 0.28 0.08 -0.40 | 0.00 0.07 | -1.66 -1.63"]}, "curves_in_HSE06": {"columns": "x | Q in u½Å | the cell's energy in eV above its own minimum, of Hf_Si–F_i(+1) | of Hf_Si–F_i(0). Brackets mark a point that the curve leaves out, as one charge's electrons are changing their state there or before it, and a dash one that wasn't obtained.", "points": ["-0.71 | -4.25 | 2.485 | –", "-0.49 | -2.96 | 1.357 | –", "-0.32 | -1.92 | 0.597 | (7.545)", "-0.17 | -1.02 | 0.168 | 6.185", "0.00 | 0.00 | 0.000 | 4.310", "0.12 | 0.75 | 0.079 | 3.086", "0.25 | 1.50 | 0.285 | 2.092", "0.38 | 2.25 | 0.555 | 1.334", "0.50 | 3.00 | 0.827 | 0.786", "0.62 | 3.75 | 1.052 | 0.412", "0.75 | 4.50 | 1.207 | 0.173", "0.88 | 5.25 | 1.311 | 0.042", "1.00 | 6.00 | (1.398) | 0.000", "1.23 | 7.35 | (1.620) | 0.139", "1.47 | 8.81 | (2.102) | 0.614", "1.70 | 10.18 | – | 1.439", "1.91 | 11.48 | – | 2.621"]}, "host_crystal": {"primitive_cell_Å": ["4.9192 0.0000 0.0000", "-2.4596 4.2602 0.0000", "0.0000 0.0000 5.4160"], "supercell_matrix": [[-2, 1, 0], [-2, -3, 0], [2, 1, 2]], "nearest_image_Å": 13, "means_over_directions_in_r²SCAN": {"optical_permittivity": 2.4, "static_permittivity": 4.5, "mean_longitudinal_optical_phonon_meV": 124}, "masses_of_one_band_and_valley_in_HSE06": {"electron": {"density_of_states": 0.49, "harmonic_mean": 0.49}, "hole": {"density_of_states": 4.2, "harmonic_mean": 3.0}}}, "notes_on_the_results": {"notes_with_values_in_HSE06_unless_they_name_another_method": ["This Hf_Si–F_i(+1) lies 0.47 eV above the lowest that was found at that charge, and so is metastable. The level between the two charges' lowest states is at 0.81 eV from the valence band's edge.", "The search for starts, in HSE06 or r²SCAN, met a state well under its own lowest Hf_Si–F_i(+1), at this charge or another, in which the host had rearranged further or another defect had formed. That state wasn't taken as a start.", "At the other charge's structure Hf_Si–F_i(+1) has a lower electronic state than the one whose values are given: by 1.44 eV in DD-r²SCAN (net spin 2 μB), 1.08 eV in HISS (net spin 2 μB) and 0.45 eV in r²SCAN (net spin 2 μB).", "In HSE06, DD-r²SCAN, HISS and r²SCAN an atom moves by over 0.6 Å, so one straight vibration describes the change only roughly.", "In r²SCAN the level lies outside the gap, so one of the two charges would give up its carrier to a band.", "In r²SCAN the relaxation energy of Hf_Si–F_i(+1) is from a calculated point that the curves leave out, where the carrier has partly spread. The extended curve passes above it, at 0.90 eV, since the spreading lowers that point and the extension can overshoot.", "A level that involves a strongly relaxed state can depend on the cell. "]}, "run_times": ["HSE06 relaxation and search for lower electronic states in our DFT code, 4 runs (145 atoms): 19 to 58 s each on one H100.", "HSE06 in our DFT code: both charges' relaxations, the points of both curves, and the searches for lower electronic states (145 atoms): 174 s on one H100.", "HSE06 relaxation of the perfect supercell, and band edges in the primitive cell, in our DFT code (144 atoms): 15 s on one H200.", "HSE06 electron–phonon couplings with the band edges in our DFT code (145 atoms): 60 s on one H100.", "DD-r²SCAN in our DFT code: both charges' relaxations, the points of both curves, and the searches for lower electronic states (145 atoms): 353 s on one H100.", "DD-r²SCAN relaxation of the perfect supercell, and band edges in the primitive cell, in our DFT code (144 atoms): 16 s on one H200.", "HISS in our DFT code: both charges' relaxations, the points of both curves, and the searches for lower electronic states (145 atoms): 326 s on one H100.", "HISS relaxation of the perfect supercell, and band edges in the primitive cell, in our DFT code (144 atoms): 24 s on one H200.", "r²SCAN in our DFT code: both charges' relaxations, the points of both curves, and the searches for lower electronic states (145 atoms): 900 s on 32 vCPUs (AMD EPYC 9755).", "r²SCAN relaxation of the perfect supercell, and band edges in the primitive cell, in our DFT code (144 atoms): 10 s on 32 vCPUs (AMD EPYC)."]}